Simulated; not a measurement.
{"what": "Modifying a surface, as before an etch: added F, on bare Au(100)", "coverage": "8 F atoms in the cell, which is 5.9 per nm², or 1/2 for each (1×1) cell of the unreconstructed face", "series": "The coverage changes, through 1, 4, 8, 12, 16, 24 and 32 in the cell.", "method": "Plane-wave PAW DFT in our DFT code, with a smooth cutoff centred on 570 eV, a Γ-centred 3×3 mesh, a dipole correction, and Gaussian smearing of 0.2 eV, extrapolated to zero. Slabs and gases were relaxed in r²SCAN+rVV10. RPBE and rev-vdW-DF2 are single points on the r²SCAN+rVV10 structures and lattice, and of those only rev-vdW-DF2 has dispersion. The cell keeps the untreated lattice, so a modified layer can be strained. Energies have no zero-point, thermal or spin–orbit terms, and none is a barrier. Each slab's energy had a search for lower electronic states, spin-polarised ones included. Each gas is the lowest of a few shapes, in each functional's own lowest spin, which needn't be the measured ground state.", "starting_surface": "Au₈₀, over 134.5 Å². The slab was cut from the bulk crystal, with 5 atomic layers. The lowest 2 are held at the bulk's places. It lacks any reconstruction that needs a larger cell or another number of atoms, which the real clean face can have.", "search": "Basin hopping with short anneals, on the learned potentials PET-MAD-XS and PET-MAD-S (1.6), which have no spin, tried 13,862 structures, with the added atoms on the surface, in its bonds and beneath it. The lowest structures with other added elements were also tried here, first on a learned potential. The surface's own atoms could move, but none was added or lost. A structure didn't count if a molecule had come off, if two like added atoms had bonded, if one lay among the held atoms, or if it stood over 6 Å above the starting top. DFT calculated 16 of them and relaxed 9, with PET-MAD-S choosing the optimiser's steps. DFT ranked them without spin, apart from the few that had a search for lower states. The lowest in this cell needn't be the real surface's form, nor one that it can reach.", "known_errors": "This kind's check against measurements passed for structures, and missed for energies and levels. In r²SCAN+rVV10, 25 bond lengths of adatoms on metals, Si and Ge were off by a mean 1.3% (0.03 Å), and the commonest site was right in all 30 layers, though for I on Ni(100) the lowest structure was a rebuilt one, and not the measured overlayer. It overbound H, O, Cl and I on metals by a mean 12% of the bond to the free atom (0.41 eV in 14 cases, against a mark of 8%), and by 28% in the four with a halogen. On those 14, rev-vdW-DF2 erred by 12% and RPBE by 5%. They take the lowest calculated coverage, which can be below the measured one. In r²SCAN+rVV10, eight changes of a work function, ionisation energy or electron affinity were off by a mean 38% (0.51 eV, against a mark of 25%), and 11 of 12 measured signs were right. The largest error was 87% (2.6 eV), for O on diamond, where the search found a rebuilt layer that the real surface needn't have. Against nine measured enthalpies of reactions among main-group gases, the bare electronic energies were off by a mean 2% (0.16 eV) in r²SCAN+rVV10, 8% in RPBE, 5% in rev-vdW-DF2 and 2% in HSE06. Against four of tungsten's fluorides, which also lack spin–orbit coupling, r²SCAN+rVV10 overbound by a mean 7% (0.9 eV). Removal energies haven't been checked against measurements, and aren't etch rates. They can jump by several eV between coverages, with how well the hole heals. Of about 1,600 whose remaining atoms another calculation also reached, a fifth were over 10% lower with the rest in its lowest known form. RPBE's removal energies can be far below the others'. In one test each on Si, TiN and HfO₂, relaxing the slabs in RPBE at its own volume raised them by 1, 5 and 19% (up to 0.65 eV), which closed under a fifth of that difference. A second search, twice as hard and from another seed, ended over 0.05 eV a cell above or below the first in 3 of 78 plain overlayers, and in 33 of 76 rebuilt layers. Those 33 differed by a median 3% of the mean reaction energy (0.04 eV), and four by over 10%. On the same structures and one k-point, VASP differed from our DFT code by a mean 0.7% in both 173 reaction energies (0.01 eV) and 100 removal energies (0.03 eV).", "lowest_structure_in_r²SCAN+rVV10": "The added atoms lie on the surface, and break none of its back bonds.", "reaction_energies_eV (negative is downhill)": [{"reaction": "1/2 F₂(g) → F(surface)", "mean_from_the_starting_surface": {"r²SCAN+rVV10": -2.12, "RPBE": -1.54, "rev-vdW-DF2": -1.87}, "methods_on_its_sign": "they agree", "mean_from_4_to_8_in_the_cell": {"r²SCAN+rVV10": -1.98, "RPBE": -1.41, "rev-vdW-DF2": -1.74}}, {"reaction": "F(g) → F(surface)", "mean_from_the_starting_surface": {"r²SCAN+rVV10": -2.98, "RPBE": -2.52, "rev-vdW-DF2": -3.04}, "methods_on_its_sign": "they agree"}, {"reaction": "HF(g) → F(surface) + 1/2 H₂(g)", "mean_from_the_starting_surface": {"r²SCAN+rVV10": 0.69, "RPBE": 1.16, "rev-vdW-DF2": 0.84}, "methods_on_its_sign": "they agree"}], "taking_off_an_atom": {"about": "The energy to take one atom of the surface into the gas, alone or with ligands from within 5 Å. PET-MAD-S ranked up to 12 unlike atoms that have enough within that reach, mostly with only their own and the nearest others, and DFT relaxed what the easiest of those left behind. That had no further search, so each value is an upper bound on its reaction's energy in this cell. A lone atom was taken from a modified site. Bonds and moves are net changes, since a like atom can drop into the hole. Only these products were tried.", "from_this_surface": [{"leaves_as": "Au(g)", "its_unpaired_electrons_in_r²SCAN+rVV10": 1, "energy_eV": {"r²SCAN+rVV10": 4.1, "RPBE": 2.5, "rev-vdW-DF2": 3.59}, "methods_on_the_sign": "they agree", "bonds_cut": {"Au–Au": 8, "Au–F": 1}, "atoms_tried": 1, "largest_move_of_the_rest_Å": 1.21}, {"leaves_as": "AuF(g)", "its_unpaired_electrons_in_r²SCAN+rVV10": 0, "energy_eV": {"r²SCAN+rVV10": 3.84, "RPBE": 1.94, "rev-vdW-DF2": 3.23}, "methods_on_the_sign": "they agree", "bonds_cut": {"Au–Au": 8, "Au–F": 1}, "its_ligands": "It had 1 of its 1 ligand already.", "atoms_tried": 1, "largest_move_of_the_rest_Å": 0.2}, {"leaves_as": "AuF₃(g)", "its_unpaired_electrons_in_r²SCAN+rVV10": 0, "energy_eV": {"r²SCAN+rVV10": 4.37, "RPBE": 2.0, "rev-vdW-DF2": 3.6}, "methods_on_the_sign": "they agree", "bonds_cut": {"Au–Au": 8, "Au–F": 5}, "its_ligands": "It had 1 of its 3 ligands, and took 2 from other atoms.", "atoms_tried": 1, "largest_move_of_the_rest_Å": 0.21}], "from_the_starting_surface": [{"leaves_as": "Au(g)", "its_unpaired_electrons_in_r²SCAN+rVV10": 1, "energy_eV": {"r²SCAN+rVV10": 4.23, "RPBE": 2.85, "rev-vdW-DF2": 3.81}, "methods_on_the_sign": "they agree", "bonds_cut": {"Au–Au": 8}, "atoms_tried": 1, "largest_move_of_the_rest_Å": 0.12}]}, "the_modified_layer": {"about": "All in r²SCAN+rVV10, as means over each group. For the surface's own atoms, two numbers are the values before and after the modification. Bonds are judged by distance. A back bond joins two of the starting surface's atoms, other than H and terminal groups, and counts as broken once it's 25% longer or another atom has gone into it. ICOHP (more negative for a stronger covalent bond, and not a bond energy) and the bond order ICOBI come from our DFT code's own, still provisional projection, and compare only between bonds of the same elements. Bader's charges are left out where their basins are in doubt. Löwdin's depend on the projection, and show only trends.", "added_atoms": [{"atoms": "8 F, bonded to 2 Au", "height_over_those_Å": 1.5, "Bader_charge_e": -0.61, "Löwdin_charge_e": -0.6, "F–Au": {"length_Å": 2.163, "ICOHP_eV": -1.42, "ICOBI": 0.19}}], "lowest_and_highest_added_atom_over_the_starting_top_Å": [1.49, 1.5], "mean_distance_to_the_nearest_like_added_atom_Å": {"F": 4.08}, "the_surface's_atoms": [{"atoms": "16 Au, bonded to 1 F of the added atoms", "rise_Å": 0.0, "Bader_charge_e": [-0.05, 0.25], "change_of_Löwdin_charge_e": 0.28, "back_bonds_an_atom": {"before": 8.0, "kept": 8.0}, "kept_back_bonds": {"to": "Au", "length_Å": [2.891, 2.892], "ICOHP_eV": [-0.71, -0.67], "ICOBI": [0.116, 0.111]}}], "broken_back_bonds_in_the_cell": 0}, "levels_eV": {"work_function_before_and_after": {"r²SCAN+rVV10": [5.12, 7.13], "RPBE": [4.85, 6.77], "rev-vdW-DF2": [5.31, 7.18]}, "its_change": {"r²SCAN+rVV10": 2.01, "RPBE": 1.92, "rev-vdW-DF2": 1.87}}, "other_structures": {"others_that_r²SCAN+rVV10_relaxed_to_within_0.01_to_0.2_eV_a_cell": 2, "some_with_other_sites_or_bonds (which needn't be the next lowest)": [{"r²SCAN+rVV10_energy_above_this_one_eV_a_cell": 0.31, "added_atoms": "8 F bonded to 2 Au. Broken bonds of the surface's own: 6."}]}, "structure": {"about": "Relaxed in r²SCAN+rVV10, in Cartesian Å, and without its 48 deepest atoms.", "cell": [[11.597, 0.0, 0.0], [0.0, 11.597, 0.0], [0.0, 0.0, 28.0]], "added": ["F 10.17 5.80 11.68", "F 4.34 11.60 11.68", "F 4.34 5.80 11.68", "F 7.23 8.70 11.68", "F 1.43 2.90 11.68", "F 7.23 2.90 11.68", "F 1.43 8.70 11.68", "F 10.13 11.60 11.68"], "others": ["Au 10.14 7.35 10.18", "Au 10.14 4.24 10.18", "Au 4.35 10.04 10.18", "Au 4.35 1.56 10.18", "Au 10.14 10.04 10.18", "Au 1.45 1.34 10.18", "Au 4.35 4.24 10.18", "Au 4.34 7.36 10.18", "Au 10.14 1.56 10.18", "Au 1.45 10.26 10.18", "Au 1.45 7.14 10.18", "Au 1.45 4.46 10.18", "Au 7.24 7.14 10.18", "Au 7.25 1.34 10.18", "Au 7.24 4.45 10.17", "Au 7.25 10.25 10.17", "Au 2.89 11.60 8.16", "Au 2.89 5.80 8.16", "Au 5.79 8.70 8.16", "Au 5.79 2.90 8.16", "Au 8.69 5.80 8.16", "Au 8.70 8.69 8.16", "Au 8.70 2.90 8.16", "Au 8.69 11.60 8.16", "Au 11.59 8.70 8.16", "Au 11.59 2.90 8.15", "Au 11.59 5.80 8.15", "Au 11.60 11.60 8.15", "Au 5.80 11.60 8.15", "Au 5.80 5.80 8.15", "Au 2.90 8.70 8.15", "Au 2.90 2.90 8.15"]}, "run_times": ["r²SCAN+rVV10 relaxation of the starting surface in our DFT code, with other functionals' single points (80 atoms): 1,830 s on 16 vCPUs (AMD EPYC).", "r²SCAN+rVV10 relaxations of a gas in our DFT code, with other functionals' single points, 7 runs (1 to 4 atoms): 29 to 3,376 s each on 8 vCPUs (AMD EPYC, AMD EPYC 9755).", "relaxations with the treatment undone, on the learned potential PET-MAD-S (1.6): 30 s on 32 vCPUs (AMD EPYC 9755).", "r²SCAN+rVV10 relaxations of the surfaces that products leave behind, in our DFT code, with other functionals' single points, 2 runs (79 to 86 atoms): 999 to 6,146 s each on 32 vCPUs (AMD EPYC, Intel Xeon 6975P-C).", "basin hopping on the learned potentials PET-MAD-XS and PET-MAD-S (1.6), 2 runs (88 atoms): 904 to 920 s each on 16 vCPUs (Intel Xeon).", "r²SCAN+rVV10 relaxations of a coverage's candidates in our DFT code, with other functionals' single points (88 atoms): 4,086 s on 32 vCPUs (AMD EPYC).", "relaxations with a learned potential, and not DFT (88 atoms): 1 s on one shared H100."]}